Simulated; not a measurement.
{"formula": "YZnSn", "space_group": "P6_3/mmc", "property": "electron–phonon coupling and superconductivity", "method": {"name": "Harmonic phonons and their coupling to the electrons by linear response in r²SCAN, without spin–orbit coupling, and then the isotropic Eliashberg equations, with an assumed μ* of 0.13, the conventional value (arXiv:cond-mat/9604124), which we take at the phonons' root mean square energy", "program": "dft", "known_error": "In our tests on 39 superconductors it gave 0.3 to 5.5 times the measured transition temperature, and typically 1.3 times, on 20 its λ was typically 1.5 times the value inferred from experiment, and a few metals that hardly superconduct, or don't, got transitions of up to 12 K."}, "notes": ["The mesh of phonons stands for a supercell 13 Å wide. The electrons' smearing of 0.4 eV, with which the phonons were calculated, can hide a weak charge-density wave. For the sums over the Fermi surface, the phonons and their coupling were interpolated onto a much denser mesh.", "A transition temperature of zero means that none was found down to 0.1 K."], "caution": "Some of these results are doubtful; see the notes after them.", "structure": {"cell": {"a": 4.454, "c": 16.166}, "sites": [["Y", "2a", 0, 0, 0], ["Y", "2b", 0, 0, 0.25], ["Zn", "4f", "1/3", "2/3", 0.1611], ["Sn", "4f", "1/3", "2/3", 0.6145]], "relaxed_in": "r²SCAN", "starting_structure": "a calculated one from the Materials Project"}, "values": {"electron_phonon_coupling_lambda": 0.14, "lambda_by_the_element_that_moves": {"Y": 0.05, "Zn": 0.04, "Sn": 0.05}, "three_lowest_branches_share_of_lambda_percent": 10, "most_strongly_coupled_share_of_the_zone_that_gives_half_of_lambda_percent": 28, "superconducting_temperature_K": 0.0, "superconducting_temperature_at_other_mu_star_K": {"0.10": 0, "0.16": 0}, "superconducting_temperature_anisotropic_K": 0.0, "sommerfeld_coefficient_with_phonon_enhancement_mJ_per_K2_per_mol_of_formula_units": 1.2, "states_of_both_spins_at_fermi_level_per_eV_per_atom": 0.15, "plasma_energy_eV": 2.2, "root_mean_square_fermi_speed_1e6_m_per_s": 0.53, "coupling_weighted_logarithmic_mean_phonon_energy_meV": 14, "coupling_weighted_root_mean_square_phonon_energy_meV": 16, "lambda_times_mean_square_phonon_energy_meV2": 37, "phonon_energy_below_which_half_of_lambda_lies_meV": 16, "highest_phonon_energy_meV": 26}, "ground_state": {"method": "r²SCAN", "program": "dft", "energy_above_hull_meV_per_atom": 0, "magnetic_order": "none"}, "notes_on_the_results": {"notes": ["With an eighth of the points on the mesh for the Fermi surface, λ comes out 1% lower. The full mesh's density of states is within 3% of the converged one. The phonons' own mesh wasn't refined. The phonons were calculated directly at none of the wavevectors that would double the primitive cell, so an instability there could be missed."]}, "run_times": {"this_property": ["r²SCAN single point, 2 runs (12 atoms): 9 s (50 k-points) and 17 s (363 k-points) on 4 vCPUs (AMD EPYC).", "r²SCAN relaxation (12 atoms, 243 k-points, 2 steps): 7 s on 16 vCPUs (AMD EPYC).", "r²SCAN DFPT electron–phonon coupling with its ground state, Boltzmann resistivity and Eliashberg equations (12 atoms, 72 k-points, 9-point q-mesh, 1,944-point fine k- and q-mesh): 67 min on 60 vCPUs (Intel Xeon).", "Together these used 67 vCPU-hours."]}}